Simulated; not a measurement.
{"formula": "C12H22O4Pb", "space_group": "P-1", "property": "refractive index and optical absorption", "method": {"name": "r²SCAN with spin–orbit coupling, by independent particles, with the shift that would give HSE06's gap without the coupling, and without excitons, local fields or phonons", "program": "dft", "known_error": "In our tests it missed 15 measured gaps of compounds of Tl, Pb or Bi by 0.4 eV on average, mostly too low, and eight refractive indices were 4% too high."}, "notes": ["Each transition is smeared by 0.1 eV, which limits how well an onset is placed.", "Local fields would lower the index and the absorption most for light polarised perpendicular to its layers. In our tests on four layered semiconductors, that index less the one within the layers was 0.2 to 0.6 too high, so a large birefringence may be half the real one, and a small one many times too small or of the wrong sign.", "The remaining notes are on the crystal's structure and ground state.", "The gap in r²SCAN+rVV10 is typically 20 to 30% too narrow, by our tests.", "With spin–orbit coupling a gap in r²SCAN+rVV10 is usually too narrow, so it needn't be nearer the real one than the gap without."], "caution": "The crystal's structure or ground state is in some doubt; see the notes after the results.", "values": {"refractive_index_at_long_wavelengths": 1.66, "electronic_permittivity": 2.74, "refractive_index_at_589_nm": 1.68, "refractive_index_at_589_nm_by_polarisation": {"at 34° from a": 1.66, "at 38° from b": 1.67, "at 43° from c": 1.7}, "birefringence_at_long_wavelengths": 0.034, "birefringence_at_589_nm": 0.037, "abbe_number": 44, "onset_of_direct_absorption_at_1_per_μm_eV": 5.37, "onset_above_band_gap_eV": 0.07, "onset_of_direct_absorption_at_10_per_μm_eV": 5.54, "direct_absorption_at_589_nm_per_μm": 0, "efficiency_of_an_ideal_solar_cell_0.5_μm_thick_by_direct_absorption_percent": 0.0}, "structure": {"cell": {"a": 4.591, "b": 7.131, "c": 20.38, "alpha": 93.45, "beta": 85.18, "gamma": 90.31}, "sites": [["Pb", "2i", 0.2206, 0.2479, 0.4647], ["H", "2i", 0.0497, 0.0633, 0.2256], ["H", "2i", 0.031, 0.1933, 0.9926], ["H", "2i", 0.1108, 0.0496, 0.099], ["H", "2i", 0.1269, 0.8091, 0.301], ["H", "2i", 0.1872, 0.2919, 0.2261], ["H", "2i", 0.1868, 0.6291, 0.9638], ["H", "2i", 0.1576, 0.7794, 0.1744], ["H", "2i", 0.2302, 0.6105, 0.8371], ["H", "2i", 0.2342, 0.2825, 0.0999], ["H", "2i", 0.2808, 0.5884, 0.7123], ["H", "2i", 0.2474, 0.5744, 0.2993], ["H", "2i", 0.2422, 0.3463, 0.8908], ["H", "2i", 0.2936, 0.5507, 0.1742], ["H", "2i", 0.3074, 0.8645, 0.9659], ["H", "2i", 0.3613, 0.8411, 0.8387], ["H", "2i", 0.2844, 0.3285, 0.7652], ["H", "2i", 0.423, 0.8132, 0.7127], ["H", "2i", 0.3376, 0.332, 0.637], ["H", "2i", 0.4436, 0.6842, 0.0666], ["H", "2i", 0.3947, 0.121, 0.8929], ["H", "2i", 0.4306, 0.0905, 0.6392], ["H", "2i", 0.4223, 0.1, 0.7645], ["C", "2i", 0.0365, 0.1957, 0.0994], ["C", "2i", 0.0156, 0.7893, 0.7749], ["C", "2i", 0.0866, 0.764, 0.6494], ["C", "2i", 0.1142, 0.7748, 0.9629], ["C", "2i", 0.1601, 0.7575, 0.8378], ["C", "2i", 0.2161, 0.7364, 0.7135], ["C", "2i", 0.2774, 0.7486, 0.4224], ["C", "2i", 0.3221, 0.7206, 0.2991], ["C", "2i", 0.3602, 0.6985, 0.1737], ["C", "2i", 0.4816, 0.7669, 0.3611], ["C", "2i", 0.4486, 0.2697, 0.8894], ["C", "2i", 0.5121, 0.752, 0.2358], ["O", "2i", 0.1721, 0.5902, 0.4348], ["O", "2i", 0.1703, 0.173, 0.3495], ["O", "2i", 0.2107, 0.8934, 0.4602], ["O", "2i", 0.2326, 0.7202, 0.5948]], "relaxed_in": "r²SCAN+rVV10", "starting_structure": "a measured one from the Crystallography Open Database"}, "ground_state": {"method": "r²SCAN+rVV10", "program": "dft", "energy_above_hull_meV_per_atom": 56, "magnetic_order": "none"}, "notes_on_the_results": {"notes": ["Every transition is moved up by 0.96 eV, which without the coupling would make the least direct gap 5.75 eV, as in HSE06. The coupling narrows r²SCAN's least direct gap by 0.38 eV, to 4.42 eV, which the shift makes 5.37 eV. It narrows r²SCAN's band gap by 0.28 eV, and the same change turns the 5.58 eV in HSE06 into 5.30 eV.", "The polarisations' onsets lie close together: their spread, from where one reaches 1 per μm to where all do, is 0.03 eV.", "Up to 12 eV, the mean ε₂, smoothed by 0.1 eV, has peaks of 1.1 at 5.7 eV, 1.3 at 6.5 eV, 1.6 at 7.8 eV and 2.1 at 9.8 eV.", "Without the coupling, by the same functional and shift, absorption would reach 1 per μm at 5.75 eV, which is 0.17 eV above its band gap of 5.58 eV; the spread between polarisations would be 0.19 eV; the index at 589 nm would be 1.67; the Abbe number would be 48.1; a film's efficiency would be 0.0%.", "The remaining notes are on the crystal's structure and ground state.", "The crystal's relaxation moved far from the starting structure.", "Its volume ends 9% smaller than in the measured structure from which it began. The calculation leaves out thermal and zero-point expansion."]}, "run_times": {"this_property": ["r²SCAN single point, 2 runs (78 atoms): 9 s (18 k-points) and 30 s (64 k-points) on 16 vCPUs.", "r²SCAN single point with band energies, 2 runs (78 atoms, 18 k-points): 15 s (bands at 65 k-points) and 22 s (bands at 43 k-points) on 16 vCPUs.", "HSE06 single point with band energies (78 atoms, 12 k-points, bands at 7 k-points): 37 s on 32 vCPUs (Intel Xeon).", "r²SCAN+SOC single point with band energies (78 atoms, 18 k-points, with a search for the band edges over many further k-points): 45 s on 16 vCPUs (Intel Xeon).", "r²SCAN+SOC single point with independent-particle optics (78 atoms, 18 k-points, 144-point k-mesh for the optics, 560 bands): 13 min on 16 vCPUs (Intel Xeon).", "r²SCAN single point with independent-particle optics, 2 runs (78 atoms, 280 bands): 97 s (18 k-points, 144-point k-mesh for the optics) and 1.8 min (30 k-points, k·p interpolation between the k-points) on 16 vCPUs (Intel Xeon).", "Together these used 5.2 vCPU-hours."]}}